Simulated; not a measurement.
{"formula": "Ca4YSe5", "space_group": "I4/mmm", "property": "electric field gradients and quadrupole couplings", "method": {"name": "r²SCAN+rVV10", "program": "dft", "known_error": "In our tests on 74 crystals, 83 quadrupole couplings of various elements lay typically 10% from the measured ones, and within 25% four times in five, though small ones can be far off."}, "notes": ["The gradients are for atoms at rest. Vzz is the tensor's principal value of largest size. A coupling is the size of eQVzz/h, for the isotope's tabulated quadrupole moment Q (Stone, IAEA, INDC(NDS)-0833, 2021). A site's number counts its element's sites in the structure's order."], "caution": "Some of these results are doubtful; see the notes after them.", "values": {"sites": {"Ca1": {"Vzz_1e21_V_per_m2": 0.73, "asymmetry": 0.0, "Vzz_axis": "along c (towards a neighbouring Se)", "isotope": "43Ca", "quadrupole_coupling_size_MHz": 0.716, "highest_NQR_line_MHz": 0.153}, "Ca2": {"Vzz_1e21_V_per_m2": 0.11, "asymmetry": 0.0, "Vzz_axis": "along c (towards a neighbouring Se)", "isotope": "43Ca", "quadrupole_coupling_size_MHz": 0.109, "highest_NQR_line_MHz": 0.023}, "Y": {"Vzz_1e21_V_per_m2": -2.49, "asymmetry": 0.0}, "Se1": {"Vzz_1e21_V_per_m2": -3.75, "asymmetry": 0.0}, "Se2": {"Vzz_1e21_V_per_m2": 2.06, "asymmetry": 0.0}, "Se3": {"Vzz_1e21_V_per_m2": 0.88, "asymmetry": 0.0}}}, "structure": {"cell": {"a": 4.138, "c": 29.374}, "sites": [["Ca", "4e", 0, 0, 0.1998], ["Ca", "4e", 0, 0, 0.4003], ["Y", "2a", 0, 0, 0], ["Se", "2b", 0, 0, 0.5], ["Se", "4e", 0, 0, 0.0984], ["Se", "4e", 0, 0, 0.3004]], "relaxed_in": "r²SCAN+rVV10", "starting_structure": "a calculated one from the Alexandria database"}, "ground_state": {"method": "r²SCAN+rVV10", "program": "dft", "energy_above_hull_meV_per_atom": 9, "magnetic_order": "none"}, "notes_on_the_results": {"notes": ["At Y, Se1, Se2 and Se3, a coarser mesh of k-points may change the gradient by up to a quarter, or by 0.04 × 10²¹ V/m² where it is small."]}, "run_times": {"this_property": ["r²SCAN+rVV10 single point with electric field gradients, 2 runs (10 atoms): 10 s (675 k-points) and 15 s (1,600 k-points) on 16 vCPUs (AMD EPYC)."]}}